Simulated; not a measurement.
{"formula": "FeSbO2", "space_group": "R-3m", "property": "band gap", "method": {"name": "HSE06, without phonons or spin–orbit coupling", "program": "dft", "known_error": "In our tests HSE06 left no gap in two magnets that are measured to have one of about 1 eV or more."}, "notes": ["The calculation keeps the crystal's symmetry, so it could miss a gap that needs orbitals or charges to order, or atoms to pair.", "The remaining notes are on the crystal's structure and ground state.", "A non-collinear magnetic order, of which none was calculated, may be lower.", "r²SCAN+U can choose the wrong magnetic order, or give one to a crystal that really has none."], "caution": "The crystal's structure or ground state is in some doubt; see the notes after the results.", "structure": {"cell": {"a": 3.149, "c": 19.231}, "sites": [["Fe", "3a", 0, 0, 0], ["Sb", "3b", 0, 0, 0.5], ["O", "6c", 0, 0, 0.3866]], "relaxed_in": "r²SCAN+U (U = 2.5 eV on Fe)", "starting_structure": "a calculated one from the Alexandria database"}, "values": {"band_gap_eV": 0.0, "sizes_of_the_largest_moments_within_atomic_spheres_μB": {"Fe": 3.96, "O": 0.22}}, "ground_state": {"method": "r²SCAN+U", "program": "dft", "energy_above_hull_meV_per_atom": 191, "band_gap_eV": 0.0, "band_gap_with_spin_orbit_eV": 0.0, "magnetic_order": "antiferromagnetic"}, "notes_on_the_results": {"notes": ["The remaining notes are on the crystal's structure and ground state.", "The crystal comes out as a metal with its U, which suits insulators: a U favours moments, and an order of charges or orbitals that would open a gap can be missed."]}, "run_times": {"this_property": ["HSE06 single point with band energies, 2 runs (8 atoms, 169 k-points, bands at 7 k-points, spin-polarised): 4.6 to 5.8 min each on 16 vCPUs (AMD EPYC).", "PBEsol+U single point, 2 runs (8 atoms, 25 k-points, spin-polarised): 6 to 7 s each on 4 vCPUs (AMD EPYC).", "PBEsol+U search for the lowest filling of the orbitals (8 atoms, 25 k-points, spin-polarised, light settings): 11 s on 4 vCPUs (AMD EPYC).", "Together these used 2.8 vCPU-hours."]}}